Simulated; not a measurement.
{"formula": "GaAl2N3", "space_group": "Cm", "property": "relaxed structure and formation energy", "method": {"name": "r²SCAN", "program": "dft", "known_error": "On compounds other than oxides and halides in our tests, it missed measured formation enthalpies by 0.06 eV per atom and volumes by 1.6% on average. Its competing phases and elements may have used any of our builds. Put on one zero, their energies agreed within 0.13 meV per atom in nine of ten, but about one magnetic run in fifty ended in another state."}, "notes": ["A learned potential took the relaxation's first steps, and DFT finished it. No distortion of lower symmetry was looked for, except any that an order of spins or orbitals brings, so the crystal may be unstable against one.", "The hull is built from a list of measured and predicted phases of these elements, in the same method. Most of those were relaxed by a learned potential and then loosely by DFT, which in a few left the potential's cell as it was.", "A label such as Ga1 counts that element's sites, in the structure's order.", "The formation energy is relative to α-Ga, fcc Al and N₂ molecules.", "Our list of phases has no other structure of this formula, so none was compared.", "The relaxed crystal is itself among the listed phases, one from the Materials Project.", "The gap in r²SCAN is typically 20 to 30% too narrow, by our tests."], "structure": {"cell": {"a": 11.475, "b": 3.131, "c": 7.414, "beta": 104.81}, "sites": [["Ga", "2a", 0, 0, 0], ["Ga", "2a", 0.3325, 0, 0.6641], ["Al", "2a", 0.0556, 0, 0.6086], ["Al", "2a", 0.3866, 0, 0.2773], ["Al", "2a", 0.6655, 0, 0.3325], ["Al", "2a", 0.7208, 0, 0.945], ["N", "2a", 0.1281, 0, 0.8691], ["N", "2a", 0.1785, 0, 0.4785], ["N", "2a", 0.4621, 0, 0.5367], ["N", "2a", 0.5144, 0, 0.1574], ["N", "2a", 0.7913, 0, 0.2067], ["N", "2a", 0.8451, 0, 0.8202]], "relaxed_in": "r²SCAN", "before_relaxation": {"source": "a calculated one from the Materials Project", "space_group": "Cm", "cell": {"a": 11.479, "b": 3.132, "c": 7.414, "beta": 104.82}, "sites": [["Ga", "2a", 0, 0, 0], ["Ga", "2a", 0.3322, 0, 0.6638], ["Al", "2a", 0.0555, 0, 0.6083], ["Al", "2a", 0.3866, 0, 0.2772], ["Al", "2a", 0.6655, 0, 0.3324], ["Al", "2a", 0.7206, 0, 0.945], ["N", "2a", 0.1282, 0, 0.8688], ["N", "2a", 0.178, 0, 0.4779], ["N", "2a", 0.4621, 0, 0.5365], ["N", "2a", 0.5145, 0, 0.158], ["N", "2a", 0.7913, 0, 0.2068], ["N", "2a", 0.8448, 0, 0.8204]]}}, "values": {"formation_energy_eV_per_atom": -1.299, "energy_above_hull_meV_per_atom": 6, "cohesive_energy_eV_per_atom": 5.36, "band_gap_eV": 3.88, "gap_is_direct": true, "least_direct_gap_eV": 3.88, "density_g_per_cm3": 4.27, "volume_Å3_per_atom": 10.73, "magnetic_order": "none", "dimensions_of_bonding": 3, "is_polar": true, "nearest_neighbours_Å": {"Al–N": 1.88, "Ga–N": 1.93}, "neighbours": {"Ga1 and Ga2": "4 N at 1.93 to 1.96 Å [GaN₄ tetrahedron]", "Al1, Al2, Al3 and Al4": "4 N at 1.88 to 1.91 Å [AlN₄ tetrahedron, angles 106 to 112°]", "N1, N2 and N3": "3 Al at 1.89 to 1.90 Å and 1 Ga at 1.94 to 1.96 Å", "N4": "2 Al at 1.88 and 1.90 Å and 2 Ga at 1.93 Å", "N5": "4 Al (3 at 1.90 and 1 at 1.91 Å)", "N6": "1 Al at 1.89 Å and 3 Ga at 1.93 Å"}, "shortest_distances_of_other_pairs_Å": {"Ga–Al": 3.09, "Al–Al": 3.09, "Ga–Ga": 3.13}, "lowest_mixture_of_other_formulas": [{"formula": "AlN", "space_group": "P6_3mc", "share_of_atoms": 0.667, "formation_energy_eV_per_atom": -1.631, "structure_is_from": "the Materials Project"}, {"formula": "GaN", "space_group": "P6_3mc", "share_of_atoms": 0.333, "formation_energy_eV_per_atom": -0.653, "structure_is_from": "the Materials Project"}], "energy_above_that_mixture_meV_per_atom": 6}, "measured": ["Measured on Al2GaN3 (alloy, P63mc): band gap 4.87 eV (film, optical transmittance and reflectance)."], "notes_on_the_results": {"notes": ["Through its 4 N, each Ga shares corners with 4 Ga (Ga–N–Ga 108 to 109°) and 8 Al. Through their 4 N, Al1 and Al3 each share corners with 4 Ga and 8 Al (Al–N–Al 109 to 112°). Through its 4 N, Al2 shares corners with 3 Ga and 9 Al (Al–N–Al 109 to 111°). Through its 4 N, Al4 shares corners with 5 Ga and 7 Al (Al–N–Al 109 to 112°).", "No moments survive from a start with parallel spins.", "The band gap is direct, at Γ."]}, "run_times": {"relaxation_and_ground_state": ["r²SCAN single point, 2 runs (12 atoms): 7 s (81 k-points, spin-polarised) and 9 s (375 k-points) on 4 vCPUs (AMD EPYC 9R45).", "r²SCAN relaxation (12 atoms, 81 k-points, 4 steps): 9 s on 4 vCPUs (Intel Xeon 6975P-C).", "r²SCAN single point with band energies, 2 runs (12 atoms, 81 k-points): 9 s (bands at 5 k-points) and 29 s (bands at 157 k-points) on 4 vCPUs (Intel Xeon).", "Together these used 4.2 vCPU-minutes."]}}